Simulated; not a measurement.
{"formula": "RbPb2MoF8", "space_group": "P2/m", "property": "relaxed structure and formation energy", "method": {"name": "r²SCAN+U (U = 2.7 eV on Mo)", "program": "dft", "known_error": "On oxides and halides with a U in our tests, it missed measured formation enthalpies by 0.03 eV per atom and volumes by 1% on average. Its competing phases and elements may have used any of our builds. Put on one zero, their energies agreed within 0.13 meV per atom in nine of ten, but about one magnetic run in fifty ended in another state."}, "notes": ["A learned potential took the relaxation's first steps, and DFT finished it. No distortion of lower symmetry was looked for, except any that an order of spins or orbitals brings, so the crystal may be unstable against one.", "The values with spin–orbit coupling rest on a further run, with no atom moved and the spins started along c. All the others leave it out. In our tests on four compounds of Pb, formation energies lay 0.12 eV per atom below measured enthalpies on average without the coupling, and 0.03 below with it.", "The hull is built from a list of measured and predicted phases of these elements, in the same method. Most of those were relaxed by a learned potential and then loosely by DFT, which in a few left the potential's cell as it was.", "The energies of the metals with a U, and of O₂, F₂ and Cl₂, each have a shift that is fitted to measured formation enthalpies.", "In our tests on fluorides of Cr and Co, the method favoured the metal's higher valence by about 0.2 eV per metal atom, which bears on the energy above the hull.", "A label such as F1 counts that element's sites, in the structure's order.", "The formation energy is relative to bcc Rb, fcc Pb, Mo's fitted energy and F₂'s fitted energy.", "Our list of phases has no other structure of this formula, so none was compared.", "Its gap is called direct or indirect in the zone of the magnetic cell, which is twice as large as the crystal's primitive cell and folds its bands.", "The gap in r²SCAN+U may be too narrow, but a U on Mo or W can also open a gap in a crystal that is really a metal.", "r²SCAN+U can choose the wrong magnetic order, or give one to a crystal that really has none."], "values": {"formation_energy_eV_per_atom": -2.698, "energy_above_hull_meV_per_atom": 46, "band_gap_eV": 3.48, "gap_is_direct": false, "least_direct_gap_eV": 3.5, "density_g_per_cm3": 6.14, "volume_Å3_per_atom": 16.85, "magnetic_order": "antiferromagnetic", "kind_of_order_is_decided_in_this_method": true, "net_moment_μB_per_formula_unit": 0.0, "formation_energy_with_spin_orbit_eV_per_atom": -2.634, "band_gap_with_spin_orbit_eV": 3.13, "dimensions_of_bonding": 3, "is_polar": false, "nearest_neighbours_Å": {"Mo–F": 2.07, "Pb–F": 2.41, "Rb–F": 2.71}, "neighbours": {"Rb": "8 F (2 at 2.71, 2 at 2.74 and 4 at 2.83 Å) [distorted RbF₈ cube]", "Pb": "8 F at 2.41 to 2.75 Å [distorted PbF₈ cube]", "Mo": "6 F (2 at 2.07 and 4 at 2.10 Å) [MoF₆ octahedron, angles 77 to 103°]", "F1": "2 Pb at 2.41 Å (114° apart) and 2 Rb at 2.71 and 2.74 Å", "F2": "1 Mo at 2.07 Å and 2 Pb at 2.58 Å", "F3": "1 Mo at 2.10 Å, 2 Pb at 2.65 and 2.75 Å and 1 Rb at 2.83 Å"}, "shortest_distances_of_other_pairs_Å": {"Pb–Pb": 3.94, "Pb–Mo": 3.94, "Rb–Pb": 3.97, "Rb–Mo": 3.99}, "lowest_mixture_of_other_formulas": [{"formula": "PbF2", "space_group": "Fm-3m", "share_of_atoms": 0.5, "formation_energy_eV_per_atom": -2.571, "structure_is_from": "the Materials Project"}, {"formula": "Rb2MoF5", "space_group": "Pnma", "share_of_atoms": 0.333, "formation_energy_eV_per_atom": -2.977, "structure_is_from": "Alexandria"}, {"formula": "MoF3", "space_group": "R-3c", "share_of_atoms": 0.167, "formation_energy_eV_per_atom": -2.795, "structure_is_from": "the Materials Project"}], "energy_above_that_mixture_meV_per_atom": 46}, "structure": {"cell": {"a": 4.435, "b": 7.988, "c": 5.745, "beta": 96.8}, "sites": [["Rb", "1a", 0, 0, 0], ["Pb", "2l", 0.5, 0.2536, 0.5], ["Mo", "1b", 0, 0.5, 0], ["F", "2m", 0.4617, 0, 0.7219], ["F", "2n", 0.4137, 0.5, 0.2099], ["F", "4o", 0.0538, 0.3067, 0.7603]], "relaxed_in": "r²SCAN+U (U = 2.7 eV on Mo)", "before_relaxation": {"source": "a calculated one from the Alexandria database", "space_group": "P2/m", "cell": {"a": 4.517, "b": 8.09, "c": 5.831, "beta": 95.54}, "sites": [["Rb", "1a", 0, 0, 0], ["Pb", "2l", 0.5, 0.2529, 0.5], ["Mo", "1b", 0, 0.5, 0], ["F", "2m", 0.4779, 0, 0.724], ["F", "2n", 0.408, 0.5, 0.2116], ["F", "4o", 0.0598, 0.305, 0.7605]]}}, "notes_on_the_results": {"notes": ["Through its 8 F, Pb shares edges with 4 Pb and 2 Mo, and corners with 2 Mo. Through its 6 F, Mo shares edges with 4 Pb, and corners with 4 Pb. That count leaves out Rb.", "Occupations of the d shells' natural orbitals, out of 1 for each spin, with U = 2.7 eV on Mo: Mo, majority 0.99, 0.98, 0.97, 0.23 × 2 and minority 0.20 × 2, 0.09, 0.08 × 2."]}, "run_times": {"relaxation_and_ground_state": ["The learned potential PET-MAD, first guess at the structure, which DFT may not use (12 atoms): 10 s on 4 vCPUs (AMD EPYC).", "r²SCAN+U single point, 11 runs: from 12 s (12 atoms, 36 k-points, spin-polarised, light settings) to 35 s (24 atoms, 18 k-points, spin-polarised, light settings) on 4 vCPUs (Intel Xeon), summing to 4.6 min.", "r²SCAN+U single point, 3 runs (spin-polarised): from 7 s (12 atoms, 216 k-points) to 17 s (12 atoms, 224 k-points) on 16 vCPUs, summing to 34 s.", "r²SCAN+U relaxation (12 atoms, 40 k-points, spin-polarised, 6 steps): 13 s on 16 vCPUs (Intel Xeon).", "r²SCAN+U single point with band energies, 3 runs (24 atoms, spin-polarised): from 15 s (16 k-points, bands at 9 k-points) to 50 s (112 k-points, bands at 10 k-points) on 16 vCPUs, summing to 84 s.", "r²SCAN+U+SOC single point with band energies, 2 runs (24 atoms, 16 k-points): 33 s (with a search for the band edges over many further k-points) and 44 s (bands at 9 k-points) on 16 vCPUs.", "Together these used 75 vCPU-minutes."]}}